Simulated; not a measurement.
{"formula": "Ca3Cu2Zn2As4", "space_group": "P-3m1", "property": "point defect", "of": {"defect": "Al on Zn's site"}, "method": {"name": "HSE06 supercell at one k-point, with the atoms held where r²SCAN left them after a search in PBEsol, and corrected for its size", "program": "VASP 6.6.1, with our DFT code for the band gap and the permittivities, and pydefect 0.10.1 for the correction"}, "notes": ["Only the nearest neighbours are listed, so longer bonds may be left out.", "A shallow level's depth isn't the hybrid's own, since the model takes its mass and permittivity from the study in r²SCAN."], "caution": "Some of these results are doubtful; see the notes after them.", "structure": {"cell": {"a": 4.155, "c": 14.911}, "sites": [["Ca", "1a", 0, 0, 0], ["Ca", "2c", 0, 0, 0.2661], ["Cu", "2d", "1/3", "2/3", 0.1347], ["Zn", "2d", "1/3", "2/3", 0.5616], ["As", "2d", "1/3", "2/3", 0.3876], ["As", "2d", "1/3", "2/3", 0.8669]], "relaxed_in": "r²SCAN", "starting_structure": "a calculated one from the Open Quantum Materials Database"}, "values": {"host_band_gap_eV": 0.67, "stable_charges": [1, 0], "transition_levels": [{"charges": "+1/0", "above_valence_band_eV": 0.67, "below_conduction_band_eV": 0.0, "kind": "shallow donor"}]}, "ground_state": {"method": "r²SCAN", "program": "our DFT code", "energy_above_hull_meV_per_atom": 0, "magnetic_order": "none"}, "notes_on_the_results": {"notes": ["Charges from +1 to −1 were calculated, in a supercell of 77 atoms whose images lie 11.0 Å apart. There, at one mean-value k-point, away from Γ, VASP relaxed ten defect structures with PBEsol, and then, with r²SCAN, the best at each charge that the defect held. A relaxation stops, often at its first step in the second functional, once it is predicted to gain under 4 meV more in the first or 8 meV in the second, and that gain is counted. One that runs out of steps may have up to 50 meV left. The size correction (after Kumagai and Oba) uses a static permittivity of 17 to 21 by axis, from our DFT code's perturbation theory with r²SCAN. That functional gives this crystal a direct gap of only 0.21 eV, so the permittivity is a rough one, from a coarse k-mesh that avoids the points of high symmetry.", "VASP then ran HSE06 on two of the defect's structures and on the perfect cell, with the atoms held. Those are the states that were stable in r²SCAN or might become so, and the hybrid hasn't tested any other charge. The valence-band top is the perfect cell's highest level, moved by r²SCAN's step from its k-point to the true top, and the gap of 0.7 eV is HSE06's by our DFT code.", "As the Fermi level rises through the gap, the defect's charge goes from +1 to 0. (+1/0) is shallow: no deeper state of its electron was found, and a hydrogen-like model with a calculated band mass of 0.18 free-electron masses binds it by under 0.01 eV. No negative state was found to be stable in the gap.", "Counting from the valence-band top, the study from r²SCAN's energies, in the same gap, has (+1/0) shallow, under 0.01 eV from the conduction-band bottom by a hydrogen-like model.", "At a charge of +1, it has 4 As at 2.50 Å and 3 Zn at 3.06 Å, where Zn had 4 As at 2.52 to 2.59 Å and 3 Zn at 3.02 Å.", "In HSE06 some of the charge is in a band at a charge of 0, so that state is left out.", "At a charge of −1 the extra electrons spread widely from each of the search's usual starting structures that settled in PBEsol, whose conduction band lies too low. A DX centre isn't ruled out.", "These further numbers aren't settled. A state at a charge of 0 isn't counted, since some of the charge is in a band. If it is counted, then by HSE06's own states, at +1 and 0, (+1/0) lies 0.02 eV inside the conduction band. The energy of so spread an electron depends on the cell. At its one k-point, the perfect crystal's lowest empty level lies 0.29 eV above the conduction-band bottom, and the electron gains up to 0.08 eV by exchange with itself.", "The remaining notes are on the crystal's structure and ground state.", "In r²SCAN, a gap as narrow as this crystal's is often half the real one, or less."], "on_the_method": {"known_error": "Twenty donors' levels were 0.13 eV from measured ones on average, but the eight deeper than 0.1 eV were 0.3 off and the worst 1.2."}}, "run_times": {"this_property": ["Our DFT code, r²SCAN single point (11 atoms, 72 k-points): 8 s on 4 vCPUs (AMD EPYC).", "Our DFT code, HSE06 single point with band energies, 3 runs (11 atoms, 98 k-points): from 69 s (bands at 1 k-point) to 2.2 min (bands at 4 k-points) on 16 vCPUs (AMD EPYC), summing to 4.7 min.", "Our DFT code, r²SCAN single point with band energies (11 atoms, 98 k-points, bands at 4 k-points): 7 s on 4 vCPUs (AMD EPYC).", "Our DFT code, r²SCAN DFPT permittivity and Born charges with their ground state (11 atoms, 54 k-points): 3.0 min on 16 vCPUs (AMD EPYC).", "Our DFT code, r²SCAN DFPT Γ-point phonons with their ground state (11 atoms, 54 k-points): 8.1 min on 16 vCPUs (AMD EPYC).", "pydefect, finite-size charge corrections, 10 runs: 2 to 3 s each on 4 vCPUs (AMD EPYC), summing to 22 s.", "Its runs, timed or not, include those on the perfect crystal, and the semilocal search for the defect's structures."]}}